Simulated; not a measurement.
{"formula": "Zr2TiNiPd3As4", "space_group": "Pm", "property": "relaxed structure and formation energy", "method": {"name": "r²SCAN", "program": "dft", "known_error": "On compounds other than oxides and halides in our tests, it missed measured formation enthalpies by 0.06 eV per atom and volumes by 1.6% on average. Its competing phases and elements may have used any of our builds. Put on one zero, their energies agreed within 0.13 meV per atom in nine of ten, but about one magnetic run in fifty ended in another state."}, "notes": ["A learned potential took the relaxation's first steps, and DFT finished it. No distortion of lower symmetry was looked for, except any that an order of spins or orbitals brings, so the crystal may be unstable against one.", "The hull is built from a list of measured and predicted phases of these elements, in the same method. Most of those were relaxed by a learned potential and then loosely by DFT, which in a few left the potential's cell as it was.", "In our tests the cohesive energies of 22 transition metals missed by 0.4 eV per atom on average, and a compound carries its elements' errors in proportion.", "The states at the Fermi level are averaged over about 0.1 eV.", "A label such as Zr1 counts that element's sites, in the structure's order.", "The formation energy is relative to ω-Zr (lower in r²SCAN than its usual form), ω-Ti (lower in r²SCAN than its usual form), ferromagnetic fcc Ni, fcc Pd (ferromagnetic in r²SCAN, unlike the real metal; the moments lower that metal by about 10 meV per Pd atom) and black As (not its usual form).", "Our list of phases has no other structure of this formula, so none was compared."], "structure": {"cell": {"a": 6.558, "b": 3.871, "c": 7.474, "beta": 90.55}, "sites": [["Zr", "1a", 0, 0, 0], ["Zr", "1b", 0.4424, 0.5, 0.5153], ["Ti", "1a", 0.5128, 0, 0.1356], ["Ni", "1a", 0.5979, 0, 0.77], ["Pd", "1a", 0.1085, 0, 0.3824], ["Pd", "1b", 0.3441, 0.5, 0.8863], ["Pd", "1b", 0.8111, 0.5, 0.2561], ["As", "1a", 0.2082, 0, 0.7001], ["As", "1a", 0.72, 0, 0.4588], ["As", "1b", 0.233, 0.5, 0.1977], ["As", "1b", 0.7271, 0.5, 0.9179]], "relaxed_in": "r²SCAN", "before_relaxation": {"source": "a calculated one from the Open Quantum Materials Database", "space_group": "Pm", "cell": {"a": 6.548, "b": 3.898, "c": 7.552, "beta": 90.39}, "sites": [["Zr", "1a", 0, 0, 0], ["Zr", "1b", 0.4441, 0.5, 0.5109], ["Ti", "1a", 0.5137, 0, 0.1356], ["Ni", "1a", 0.6002, 0, 0.7659], ["Pd", "1a", 0.1148, 0, 0.3812], ["Pd", "1b", 0.3407, 0.5, 0.8808], ["Pd", "1b", 0.8148, 0.5, 0.2569], ["As", "1a", 0.2047, 0, 0.698], ["As", "1a", 0.7254, 0, 0.4579], ["As", "1b", 0.2345, 0.5, 0.1936], ["As", "1b", 0.7251, 0.5, 0.9192]]}}, "values": {"formation_energy_eV_per_atom": -0.841, "energy_above_hull_meV_per_atom": 35, "cohesive_energy_eV_per_atom": 4.89, "band_gap_eV": 0.0, "states_at_fermi_level_per_eV_per_atom": 0.19, "unenhanced_sommerfeld_coefficient_mJ_per_K2_per_mol_of_atoms": 0.44, "density_g_per_cm3": 7.95, "volume_Å3_per_atom": 17.25, "magnetic_order": "none", "dimensions_of_bonding": 3, "is_polar": true, "nearest_neighbours_Å": {"Ni–As": 2.38, "Pd–As": 2.45, "Zr–As": 2.64, "Ti–As": 2.71}, "neighbours": {"Zr1": "5 As (1 at 2.64, 2 at 2.70 and 2 at 2.87 Å), 5 Pd (1 at 2.94, 2 at 3.00 and 2 at 3.10 Å), 1 Ni at 3.13 Å and 2 Ti at 3.36 and 3.50 Å", "Zr2": "5 As (2 at 2.69, 1 at 2.73 and 2 at 2.84 Å), 4 Pd (1 at 2.85, 2 at 3.08 and 1 at 3.11 Å), 2 Ni at 2.89 Å and 2 Ti at 3.47 Å [1 more As at 3.53 Å]", "Ti": "5 As (2 at 2.71, 1 at 2.76 and 2 at 2.90 Å), 1 Ni at 2.79 Å, 5 Pd (2 at 2.89, 2 at 2.90 and 1 at 3.24 Å) and 4 Zr (1 at 3.36, 2 at 3.47 and 1 at 3.50 Å)", "Ni": "4 As (2 at 2.38, 1 at 2.47 and 1 at 2.60 Å), 2 Pd at 2.70 Å, 1 Ti at 2.79 Å and 3 Zr (2 at 2.89 and 1 at 3.13 Å) [NiAs₄ tetrahedron, angles 98 to 116°]", "Pd1": "4 As (1 at 2.46, 2 at 2.52 and 1 at 2.62 Å), 2 Pd at 2.90 Å, 3 Zr (1 at 2.94 and 2 at 3.08 Å) and 1 Ti at 3.24 Å [PdAs₄ tetrahedron, angles 92 to 116°]", "Pd2": "4 As (1 at 2.45, 1 at 2.52 and 2 at 2.54 Å), 2 Ni at 2.70 Å, 3 Zr (1 at 2.85 and 2 at 3.10 Å) and 2 Ti at 2.90 Å [PdAs₄ tetrahedron, angles 99 to 115°]", "Pd3": "4 As (2 at 2.53, 1 at 2.58 and 1 at 2.81 Å), 2 Ti at 2.89 Å, 2 Pd at 2.90 Å and 3 Zr (2 at 3.00 and 1 at 3.11 Å) [PdAs₄ tetrahedron, uneven bonds, angles 93 to 122°]", "As1": "3 Pd (1 at 2.46 and 2 at 2.54 Å), 1 Ni at 2.60 Å and 3 Zr (1 at 2.64 and 2 at 2.84 Å)", "As2": "1 Ni at 2.47 Å, 3 Pd (2 at 2.53 and 1 at 2.62 Å), 2 Zr at 2.69 Å and 1 Ti at 2.76 Å", "As3": "4 Pd (1 at 2.45, 2 at 2.52 and 1 at 2.81 Å), 2 Ti at 2.71 Å and 3 Zr (1 at 2.73 and 2 at 2.87 Å)", "As4": "2 Ni at 2.38 Å, 2 Pd at 2.52 and 2.58 Å, 2 Zr at 2.70 Å and 2 Ti at 2.90 Å"}, "shortest_distances_of_other_pairs_Å": {"Zr–Zr": 3.87, "Ti–Ti": 3.87, "Ni–Ni": 3.87}, "lowest_mixture_of_other_formulas": [{"formula": "Zr3Pd4As4", "space_group": "Pm", "share_of_atoms": 0.667, "formation_energy_eV_per_atom": -0.934, "structure_is_from": "OQMD"}, {"formula": "Ti3Ni4As4", "space_group": "Pm", "share_of_atoms": 0.167, "formation_energy_eV_per_atom": -0.76, "structure_is_from": "OQMD"}, {"formula": "Ti3Ni2Pd2As4", "space_group": "Pm", "share_of_atoms": 0.167, "formation_energy_eV_per_atom": -0.757, "structure_is_from": "OQMD"}], "energy_above_that_mixture_meV_per_atom": 35}, "notes_on_the_results": {"notes": ["Through its 5 As, Zr1 shares edges with 2 Zr, 2 Ti, 1 Ni and 5 Pd, and corners with 4 Zr (Zr–As–Zr 135°), 4 Ti, 3 Ni and 5 Pd. Through its 5 As, Zr2 shares edges with 2 Zr, 2 Ti, 2 Ni and 4 Pd, and corners with 4 Zr (Zr–As–Zr 135°) and 8 Pd. Through its 5 As, Ti shares edges with 4 Zr, 2 Ti, 1 Ni and 5 Pd, and corners with 4 Zr, 3 Ni and 5 Pd. Through its 4 As, Ni shares edges with 3 Zr, 1 Ti and 2 Pd, and corners with 3 Zr, 3 Ti, 2 Ni (Ni–As–Ni 109°) and 6 Pd. Through its 4 As, Pd1 shares edges with 3 Zr, 1 Ti and 2 Pd, and corners with 5 Zr, 3 Ti, 2 Ni and 6 Pd (Pd–As–Pd 100 to 129°). Through its 4 As, Pd2 shares edges with 3 Zr, 2 Ti and 2 Ni, and corners with 5 Zr and 8 Pd (Pd–As–Pd 99 to 129°). Through its 4 As, Pd3 shares edges with 3 Zr, 2 Ti and 2 Pd, and corners with 3 Zr, 2 Ti, 4 Ni and 4 Pd (Pd–As–Pd 100 to 117°).", "No lower state came from starting with parallel or opposed spins. The first, coarse run had moments, which died in the relaxation.", "It has no gap, as the valence and conduction bands overlap, by at least 0.22 eV."]}, "run_times": {"relaxation_and_ground_state": ["The learned potential PET-OMat, first guess at the structure, which DFT may not use (11 atoms): 16 s on 4 vCPUs (AMD EPYC).", "r²SCAN single point, 4 runs (11 atoms): from 28 s (168 k-points, light settings) to 64 s (54 k-points, spin-polarised) on 4 vCPUs (Intel Xeon), summing to 2.8 min.", "r²SCAN single point, 8 runs: from 13 s (11 atoms, 168 k-points, spin-polarised, light settings) to 83 s (22 atoms, 96 k-points, spin-polarised, light settings) on 16 vCPUs (Intel Xeon), summing to 5.3 min.", "r²SCAN relaxation, 2 runs (11 atoms, 210 k-points, spin-polarised, 6 steps): 62 to 81 s each on 16 vCPUs (Intel Xeon).", "r²SCAN single point with band energies, 3 runs (11 atoms, 240 k-points): from 14 s (bands at 35 k-points) to 1.7 min (bands at 1,081 k-points) on 16 vCPUs (Intel Xeon), summing to 2.8 min.", "Together these used 3.0 vCPU-hours."]}}